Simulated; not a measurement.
{"formula": "La4YMg5", "space_group": "P4/mmm", "property": "electric field gradients and quadrupole couplings", "method": {"name": "r²SCAN", "program": "dft", "known_error": "In our tests on 74 crystals, none a known magnet or with a U, 83 quadrupole couplings lay typically 10% from the measured ones, but small ones can be far off, and in four salts with nearly degenerate d orbitals Fe's Mössbauer splittings were mostly 1.6 to 3 times too large."}, "notes": ["The gradients are for atoms at rest. Vzz is the tensor's principal value of largest size. A coupling is the size of eQVzz/h, for the isotope's tabulated quadrupole moment Q (Stone, IAEA, INDC(NDS)-0833, 2021). A site's number counts its element's sites in the structure's order.", "The gradients are those of the magnetic state, whose order, uneven filling of the orbitals or slight distortion can give a site a gradient or an asymmetry that the structure's symmetry forbids. Where it makes a site's atoms differ, the largest is given. An NQR line leaves out the hyperfine field of that order, which would split it."], "caution": "Some of these results are doubtful; see the notes after them.", "values": {"sites": {"La1": {"Vzz_1e21_V_per_m2": -1.11, "asymmetry": 0.0, "Vzz_axis": "along c", "isotope": "139La", "quadrupole_coupling_size_MHz": 5.54, "highest_NQR_line_MHz": 1.19}, "La2": {"Vzz_1e21_V_per_m2": -1.56, "asymmetry": 0.0, "Vzz_axis": "along c", "isotope": "139La", "quadrupole_coupling_size_MHz": 7.77, "highest_NQR_line_MHz": 1.66}, "Y": {"Vzz_1e21_V_per_m2": 2.08, "asymmetry": 0.0}, "Mg1": {"Vzz_1e21_V_per_m2": -0.09, "asymmetry": 0.0, "isotope": "25Mg", "quadrupole_coupling_size_MHz": 0.454, "highest_NQR_line_MHz": 0.136}, "Mg2": {"Vzz_1e21_V_per_m2": 0.01}, "Mg3": {"Vzz_1e21_V_per_m2": 0.07, "asymmetry": 0.0, "isotope": "25Mg", "quadrupole_coupling_size_MHz": 0.322, "highest_NQR_line_MHz": 0.097}}}, "structure": {"cell": {"a": 3.941, "c": 19.775}, "sites": [["La", "2g", 0, 0, 0.1946], ["La", "2g", 0, 0, 0.3974], ["Y", "1a", 0, 0, 0], ["Mg", "1d", 0.5, 0.5, 0.5], ["Mg", "2h", 0.5, 0.5, 0.0907], ["Mg", "2h", 0.5, 0.5, 0.2962]], "relaxed_in": "r²SCAN", "starting_structure": "a calculated one from the Alexandria database"}, "ground_state": {"method": "r²SCAN", "program": "dft", "energy_above_hull_meV_per_atom": 4, "magnetic_order": "ferrimagnetic", "kind_of_order_is_decided_in_this_method": false}, "notes_on_the_results": {"notes": ["At Y, Mg1, Mg2 and Mg3, a coarser mesh of k-points may change the gradient by up to a quarter, or by 0.04 × 10²¹ V/m² where it is small.", "At Mg2 the asymmetry comes out as 0.00, and 25Mg's coupling and highest NQR line as 0.07 and 0.021 MHz. Only Vzz is given as a value, and it shows only that the gradient is near zero, since in a metal so small a one may be mostly the k-mesh's noise.", "The remaining notes are on the crystal's structure and ground state.", "The magnetic order is undecided, since the lowest states are too close to rank with confidence. DFT often gives a metal weak moments that the real one lacks, so this one's may not be real."]}, "run_times": {"this_property": ["r²SCAN single point with electric field gradients, 2 runs (10 atoms, spin-polarised): 49 s (676 k-points) and 2.6 min (1,350 k-points) on 16 vCPUs (AMD EPYC)."]}}